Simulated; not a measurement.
{"formula": "Cs3RbAu2As2", "space_group": "Pm", "property": "orbital make-up of the electronic states", "method": {"name": "r²SCAN+rVV10, with Löwdin's projections of the states", "program": "our DFT code", "known_error": "In our tests on 61 crystals, our DFT code and VASP agreed within 0.05 eV on a centre and 1 point on a share nine times in ten, but another choice of orbitals often changes a share by 10 to 60% of itself, and typically moves a centre by 0.1 eV, or by 0.3 for an early metal's d and 0.7 for a metal's p."}, "notes": ["Our DFT code projects the states on free atoms' orbitals, made orthogonal by Löwdin's method, and our own script averages over energy, so counts and shares are approximate.", "A shell's centre is the mean energy of the middle 80% of its filled states, over all its element's atoms, and its marks are the means around their 10% and 90% points. Its count includes its share of the bonds, so a formally empty shell has one too.", "The shares of the highest filled and the lowest empty state are means over any states that are degenerate with them. Those within 0.3 eV can differ, since a flatter band nearby can outweigh that state.", "The empty d shell of Cs isn't projected on, so the other atoms' shares take in part of that weight.", "These states are calculated without spin–orbit coupling, which would split Au 5d, Cs 5p and Rb 4p."], "caution": "Some of these results are doubtful; see the notes after them.", "structure": {"cell": {"a": 6.515, "b": 6.558, "c": 6.852, "beta": 108.87}, "sites": [["Cs", "1a", 0, 0, 0], ["Cs", "1a", 0.3526, 0, 0.666], ["Cs", "1b", 0.0662, 0.5, 0.3381], ["Rb", "1b", 0.7184, 0.5, 0.6663], ["Au", "2c", 0.5326, 0.2492, 0.1737], ["As", "1a", 0.7684, 0, 0.4221], ["As", "1b", 0.3105, 0.5, 0.9175]], "relaxed_in": "r²SCAN+rVV10", "starting_structure": "a calculated one from the Open Quantum Materials Database"}, "values": {"filled_shells": {"Cs 5p": {"electrons_per_atom": 6.0, "centre_eV": -9.9, "lower_mark_eV": -10.6, "upper_mark_eV": -9.4}, "Rb 4p": {"electrons_per_atom": 6.0, "centre_eV": -12.61, "lower_mark_eV": -12.7, "upper_mark_eV": -12.5}, "Au 5d": {"electrons_per_atom": 9.7, "centre_eV": -3.91, "lower_mark_eV": -4.8, "upper_mark_eV": -3.0}, "As 4s": {"electrons_per_atom": 1.8, "centre_eV": -10.08, "lower_mark_eV": -11.1, "upper_mark_eV": -6.1}, "As 4p": {"electrons_per_atom": 4.4, "centre_eV": -1.69, "lower_mark_eV": -4.7, "upper_mark_eV": -0.3}}, "shares_within_0.3_eV_of_the_valence_band_top_percent": {"As 4p": 72, "Au 5d": 13, "the rest": 16}, "shares_within_0.3_eV_of_the_conduction_band_bottom_percent": {"As 4p": 7, "As 4s": 2, "Au 5d": 1, "the rest": 90}, "shares_of_the_highest_filled_state_percent": {"As 4p": 74, "Au 5d": 13, "the rest": 14}, "shares_of_the_lowest_empty_state_percent": {"As 4p": 7, "As 4s": 3, "the rest": 90}}, "ground_state": {"method": "r²SCAN+rVV10", "program": "our DFT code", "energy_above_hull_meV_per_atom": 3, "magnetic_order": "none"}, "notes_on_the_results": {"notes": ["Energies are from the valence-band top, and states are counted down to −12 eV, or −17 for Cs 5p, Rb 4p, As 4s and As 4p. A shell may have gaps between its marks, so its centre is a mean and needn't be a level. Weight in a distant band can pull a mark far out, and the centre too.", "The highest energy at which Cs 5p holds most of the states is −9.14 eV, and the next band begins 3.90 eV above that. The highest energy at which Rb 4p holds most of the states is −12.54 eV, and the next band begins 1.30 eV above that.", "The rest of the states lies in shells that aren't named, such as most elements' outer s, or in no orbital, as between the atoms. At the conduction-band bottom it is so large that the named shells are a poor description. Most metals' empty p shells aren't projected on, so their neighbours' counts and shares take in part of that weight.", "The remaining notes are on the crystal's structure and ground state.", "At its size, the gap in r²SCAN+rVV10 is typically 20 to 40% too narrow, by our tests, and can be under half the real one."]}, "run_times": {"this_property": ["Our DFT code, r²SCAN+rVV10 single point with density of states (8 atoms, 4×4×4 k-mesh, 9×9×9 k-mesh for the density of states): 57 s on 16 vCPUs (Intel Xeon)."]}}